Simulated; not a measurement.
{"formula": "Cs2LaNpSe4", "space_group": "P-3m1", "property": "electric field gradients and quadrupole couplings", "method": {"name": "r²SCAN+rVV10", "program": "dft", "known_error": "In our tests on 74 crystals, none a known magnet or with a U, 83 quadrupole couplings lay typically 10% from the measured ones, but small ones can be far off, and in four salts with nearly degenerate d orbitals Fe's Mössbauer splittings were mostly 1.6 to 3 times too large."}, "notes": ["The gradients are for atoms at rest. Vzz is the tensor's principal value of largest size. A coupling is the size of eQVzz/h, for the isotope's tabulated quadrupole moment Q (Stone, IAEA, INDC(NDS)-0833, 2021). A site's number counts its element's sites in the structure's order.", "Spin–orbit coupling is left out, which can move the gradients at and beside Np. In our tests it moved some heavy elements' by next to nothing, and Bi's in Bi₂Se₃ by over half.", "The gradients are those of the magnetic state, whose order, uneven filling of the orbitals or slight distortion can give a site a gradient or an asymmetry that the structure's symmetry forbids. Where it makes a site's atoms differ, the largest is given. An NQR line leaves out the hyperfine field of that order, which would split it.", "The remaining notes are on the crystal's structure and ground state.", "A partly filled 5f shell has several states in r²SCAN, and a calculation can end in one that is up to 0.1 eV per atom above the lowest, with another gap and another ranking of the magnetic orders.", "The ground state's moments on neptunium are the spins alone, without the orbital moments that spin–orbit coupling brings. The real moments on neptunium, and their order, may be quite different, or they may vanish.", "r²SCAN puts the filled 5f levels of neptunium too high and the empty ones too low, so the real gap may be much wider than r²SCAN's.", "With spin–orbit coupling a gap in r²SCAN+rVV10 is usually too narrow, so it needn't be nearer the real one than the gap without.", "r²SCAN+rVV10 can choose the wrong magnetic order, or give one to a crystal that really has none."], "caution": "The crystal's structure or ground state is in some doubt; see the notes after the results.", "structure": {"cell": {"a": 4.4, "c": 16.599}, "sites": [["Cs", "2d", "1/3", "2/3", 0.2524], ["La", "1a", 0, 0, 0], ["Np", "1b", 0, 0, 0.5], ["Se", "2d", "1/3", "2/3", 0.5934], ["Se", "2d", "1/3", "2/3", 0.9015]], "relaxed_in": "r²SCAN+rVV10", "starting_structure": "a calculated one from the Open Quantum Materials Database"}, "values": {"sites": {"Cs": {"Vzz_1e21_V_per_m2": -12.7, "asymmetry": 0.0, "isotope": "133Cs", "quadrupole_coupling_size_MHz": 1.06, "highest_NQR_line_MHz": 0.226}, "La": {"Vzz_1e21_V_per_m2": 3.58, "asymmetry": 0.0, "Vzz_axis": "along c", "isotope": "139La", "quadrupole_coupling_size_MHz": 17.8, "highest_NQR_line_MHz": 3.82}, "Np": {"Vzz_1e21_V_per_m2": null}, "Se1": {"Vzz_1e21_V_per_m2": 0.75, "asymmetry": 0.0}, "Se2": {"Vzz_1e21_V_per_m2": 0.92, "asymmetry": 0.0}}}, "ground_state": {"method": "r²SCAN+rVV10", "program": "dft", "energy_above_hull_meV_per_atom": 1, "magnetic_order": "ferromagnetic", "kind_of_order_is_decided_in_this_method": false}, "notes_on_the_results": {"notes": ["In 10²¹ V/m², Vzz comes out as +15.3 (asymmetry 0.00) at Np. That isn't given as a value, since the f shell may be partly filled, and this calculation can't be relied on for which of its orbitals are filled.", "The remaining notes are on the crystal's structure and ground state.", "The magnetic order is undecided, since the lowest states are too close to rank with confidence."]}, "run_times": {"this_property": ["r²SCAN+rVV10 single point with electric field gradients (8 atoms, 288 k-points, spin-polarised): 34 s on 16 vCPUs (Intel Xeon)."]}}